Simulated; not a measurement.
{"formula": "(NH4)2Nd2(CO3)(C2O4)3·2H2O", "space_group": "P-1", "property": "effective masses", "method": {"name": "r²SCAN+rVV10 without spin–orbit coupling or phonons, as the bare bands' conductivity masses, averaged over each edge's carriers at 300 K", "program": "Our DFT code and BoltzTraP2 26.3.1"}, "notes": ["A carrier's mass is the harmonic mean over directions.", "The distance to the next band is the least at one k-point, among the states within 0.1 eV of the edge.", "Real 4f levels, which are left out, can lie within the gap, and then take the place of a band edge.", "Values are capped at 50 mₑ. A heavier mass is only rough, and the interpolation's noise can make it far too light.", "Coordinates of k are in the reciprocal axes of the conventional cell.", "The remaining notes are on the crystal's structure and ground state.", "Nd is calculated as trivalent, with its 4f electrons held in the core, so their moment and levels are left out. Its PAW file is pslibrary's, regenerated with an added f projector that was set by agreement with VASP.", "The gap in r²SCAN+rVV10 is usually too narrow, but the 4f levels that are left out, above all Pr's and Tb's, can really lie inside a wide gap, and make the real one narrower still."], "caution": "Some of these results are doubtful; see the notes after them.", "values": {"electron_mass_mₑ": 6.7, "electron_masses_by_direction_mₑ": {"along [01−1]": 2.9, "at 6° from [011]": 10, "normal to the bc plane": "over 50"}, "electron_density_of_states_mass_mₑ": 7.0, "effective_density_of_conduction_states_at_300_K_per_cm3": 4.6e+20, "conduction_bottom_at": "zone-boundary point k = (0.5, 0.5, 0.5)", "distance_to_the_next_conduction_band_eV": 0.02, "hole_mass_mₑ": 3.9, "hole_masses_by_direction_mₑ": {"along [01−1]": 1.5, "at 21° from [1−10]": 9.7, "at 12° from [111]": "over 50"}, "hole_density_of_states_mass_mₑ": 6.7, "effective_density_of_valence_states_at_300_K_per_cm3": 4.3e+20, "valence_top_at": "zone-boundary point k = (0.5, 0.5, 0.5)", "distance_to_the_next_valence_band_eV": 0.23}, "structure": {"cell": {"a": 8.555, "b": 9.357, "c": 10.322, "alpha": 73.89, "beta": 88.14, "gamma": 81.32}, "sites": [["N", "2i", 0.2018, 0.3597, 0.3391], ["N", "2i", 0.2771, 0.7856, 0.8527], ["H", "2i", 0.1287, 0.6674, 0.3115], ["H", "2i", 0.1441, 0.761, 0.1684], ["H", "2i", 0.1523, 0.2718, 0.3231], ["H", "2i", 0.1814, 0.4531, 0.2579], ["H", "2i", 0.1543, 0.3861, 0.4237], ["H", "2i", 0.1947, 0.7738, 0.7877], ["H", "2i", 0.2372, 0.8758, 0.8903], ["H", "2i", 0.2991, 0.6878, 0.9318], ["H", "2i", 0.3226, 0.329, 0.3523], ["H", "2i", 0.3741, 0.4286, 0.0497], ["H", "2i", 0.3809, 0.8047, 0.8024], ["H", "2i", 0.4292, 0.5299, 0.1294], ["Nd", "2i", 0.1959, 0.3044, 0.8199], ["Nd", "2i", 0.3513, 0.899, 0.4103], ["C", "2i", 0.01, 0.9332, 0.5643], ["C", "2i", 0.009, 0.573, 0.9441], ["C", "2i", 0.2634, 0.5643, 0.5457], ["C", "2i", 0.2795, 0.0155, 0.0814], ["C", "2i", 0.3092, 0.133, 0.6359], ["C", "2i", 0.3665, 0.1386, 0.1084], ["C", "2i", 0.3867, 0.5765, 0.6473], ["O", "2i", 0.051, 0.3048, 0.0353], ["O", "2i", 0.0868, 0.6811, 0.2202], ["O", "2i", 0.0827, 0.5574, 0.8404], ["O", "2i", 0.1052, 0.0796, 0.3566], ["O", "2i", 0.1384, 0.846, 0.5802], ["O", "2i", 0.1641, 0.1464, 0.6628], ["O", "2i", 0.1709, 0.4699, 0.5843], ["O", "2i", 0.2287, 0.0383, 0.9634], ["O", "2i", 0.2682, 0.6509, 0.4284], ["O", "2i", 0.2689, 0.9023, 0.1781], ["O", "2i", 0.3412, 0.5217, 0.075], ["O", "2i", 0.3888, 0.2464, 0.0085], ["O", "2i", 0.3732, 0.0654, 0.5493], ["O", "2i", 0.3989, 0.48, 0.7595], ["O", "2i", 0.4056, 0.1905, 0.6959], ["O", "2i", 0.4114, 0.1217, 0.2268], ["O", "2i", 0.4649, 0.684, 0.6079]], "relaxed_in": "r²SCAN+rVV10", "starting_structure": "a calculated one from the Materials Project"}, "ground_state": {"method": "r²SCAN+rVV10", "program": "our DFT code", "energy_above_hull_meV_per_atom": 29, "magnetic_order_without_4f_moments": "none"}, "notes_on_the_results": {"notes": ["Electrons, whose edge lies at the zone-boundary point k = (0.5, 0.5, 0.5): 2.91 mₑ along [01−1], 10.3 at 6° from [011] and 160 normal to the bc plane, with a harmonic mean of 6.70. Their density-of-states mass, with all bands and valleys, is 7.00 mₑ. At the edge's own wavevector, the next band lies 0.15 eV higher. Among the states within 0.1 eV of the edge, that vertical distance falls to about 0.02 eV.", "Holes, whose edge lies at the zone-boundary point k = (0.5, 0.5, 0.5): 1.48 mₑ along [01−1], 9.68 at 21° from [1−10] and 830 at 12° from [111], with a harmonic mean of 3.85. Their density-of-states mass, with all bands and valleys, is 6.70 mₑ. At the edge's own wavevector, the next band lies 0.37 eV lower. Among the states within 0.1 eV of the edge, that vertical distance falls to about 0.23 eV."], "on_the_method": {"known_error": "We have no test on bands as narrow as its electrons' and holes', whose masses depend strongly on the functional, and whose real carriers often hop as small polarons."}}, "run_times": {"this_property": ["Our DFT code, r²SCAN+rVV10 single point with band energies, 6 runs (80 atoms, 18 k-points): from 17 s (bands at 1 k-point) to 4.6 min (bands at 320 k-points) on 16 vCPUs (Intel Xeon), summing to 13 min.", "BoltzTraP2, band interpolation and Boltzmann transport (80 atoms, 8 bands, 566 irreducible k-points): 6 s on 4 vCPUs (Intel Xeon).", "Together these used 3.5 vCPU-hours."]}}